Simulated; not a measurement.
{"formula": "C30H36Cl4Mn2N6", "space_group": "P-1", "property": "relaxed structure and formation energy", "method": {"name": "r²SCAN+rVV10", "program": "dft", "known_error": "On molecular and organic crystals with hydrogen in our tests, none with a Hubbard U, it put 14 formation energies 0.1 eV per atom below their measured enthalpies, and made volumes 5% too small, on average. Its competing phases and elements may have used any of our builds. Put on one zero, their energies agreed within 0.13 meV per atom in nine of ten, but about one magnetic run in fifty ended in another state."}, "notes": ["The hull is built from a list of measured and predicted phases of these elements, in the same method. Most of those were relaxed by a learned potential and then loosely by DFT, which in a few left the potential's cell as it was.", "In our tests the cohesive energies of 22 transition metals missed by 0.4 eV per atom on average, and a compound carries its elements' errors in proportion.", "The formation energy leaves out zero-point energy, which matters with so much hydrogen.", "The cohesive energy is relative to free atoms, and not to free molecules.", "An organic compound can lie far above the hull and still keep, since its bonds change only over high barriers.", "The groups are judged by their atoms' distances, and leave out bonds to metals.", "A label such as N1 counts that element's sites, in the structure's order.", "The formation energy is relative to N₂ molecules, H₂ molecules, antiferromagnetic δ-Mn (lower in r²SCAN+rVV10 than its usual form), graphite and Cl₂ molecules.", "Our list of phases has no other structure of this formula, so none was compared.", "Without a U, the gap in r²SCAN+rVV10 of a compound with moments on an open d shell can be several times too narrow.", "r²SCAN+rVV10 can choose the wrong magnetic order, or give one to a crystal that really has none."], "caution": "Some of these results are doubtful; see the notes after them.", "structure": {"cell": {"a": 7.7, "b": 8.351, "c": 13.665, "alpha": 82.21, "beta": 84.59, "gamma": 64.6}, "sites": [["N", "2i", 0.0271, 0.0663, 0.174], ["N", "2i", 0.0624, 0.4836, 0.2945], ["N", "2i", 0.2838, 0.1933, 0.1983], ["H", "2i", 0.035, 0.2245, 0.5389], ["H", "2i", 0.1544, 0.2228, 0.8593], ["H", "2i", 0.1709, 0.4075, 0.6098], ["H", "2i", 0.2083, 0.9667, 0.7629], ["H", "2i", 0.1349, 0.6726, 0.0251], ["H", "2i", 0.2225, 0.1518, 0.4051], ["H", "2i", 0.2539, 0.2189, 0.0455], ["H", "2i", 0.2826, 0.7579, 0.3981], ["H", "2i", 0.2992, 0.412, 0.1106], ["H", "2i", 0.3442, 0.0704, 0.5807], ["H", "2i", 0.3493, 0.9448, 0.2776], ["H", "2i", 0.3626, 0.8137, 0.0165], ["H", "2i", 0.4044, 0.2278, 0.3748], ["H", "2i", 0.4592, 0.5596, 0.2644], ["H", "2i", 0.4557, 0.025, 0.089], ["H", "2i", 0.452, 1.0028, 0.749], ["H", "2i", 0.4946, 0.2994, 0.1886], ["H", "2i", 0.4808, 0.8479, 0.4587], ["Mn", "2i", 0.0487, 0.6858, 0.7606], ["C", "2i", 0.0571, 0.1584, 0.8683], ["C", "2i", 0.033, 0.4079, 0.6357], ["C", "2i", 0.0416, 0.6929, 0.4029], ["C", "2i", 0.0888, 0.0173, 0.816], ["C", "2i", 0.1055, 0.7814, 0.0687], ["C", "2i", 0.1853, 0.0072, 0.1146], ["C", "2i", 0.2203, 0.6831, 0.3667], ["C", "2i", 0.2354, 0.4731, 0.2602], ["C", "2i", 0.2309, 0.8623, 0.0619], ["C", "2i", 0.3045, 0.1123, 0.1066], ["C", "2i", 0.3182, 0.5735, 0.2936], ["C", "2i", 0.3387, 0.3434, 0.1848], ["C", "2i", 0.3721, 0.112, 0.3776], ["C", "2i", 0.3951, 0.0524, 0.2753], ["C", "2i", 0.4916, 0.0324, 0.5504], ["Cl", "2i", 0.2183, 0.7522, 0.6215], ["Cl", "2i", 0.2534, 0.4769, 0.8828]], "relaxed_in": "r²SCAN+rVV10", "before_relaxation": {"source": "a measured one from the Crystallography Open Database", "space_group": "P-1", "cell": {"a": 7.715, "b": 8.466, "c": 14.263, "alpha": 83.31, "beta": 88.33, "gamma": 66.67}, "sites": [["N", "2i", 0.042, 0.0733, 0.1645], ["N", "2i", 0.0629, 0.4941, 0.2968], ["N", "2i", 0.2847, 0.2146, 0.2079], ["H", "2i", 0.0272, 0.2317, 0.5527], ["H", "2i", 0.0868, 0.2264, 0.8839], ["H", "2i", 0.1506, 0.3976, 0.621], ["H", "2i", 0.1711, 0.9909, 0.8008], ["H", "2i", 0.1899, 0.6931, 0.033], ["H", "2i", 0.2443, 0.1453, 0.3995], ["H", "2i", 0.2607, 0.2335, 0.0668], ["H", "2i", 0.264, 0.7601, 0.4033], ["H", "2i", 0.3023, 0.4292, 0.1378], ["H", "2i", 0.3642, 0.0508, 0.5705], ["H", "2i", 0.3735, 0.9749, 0.2791], ["H", "2i", 0.3822, 0.8429, 0.0405], ["H", "2i", 0.395, 0.2269, 0.3849], ["H", "2i", 0.4309, 0.5834, 0.2914], ["H", "2i", 0.4411, 0.0753, 0.1081], ["H", "2i", 0.4667, 0.9551, 0.7332], ["H", "2i", 0.4695, 0.3292, 0.2104], ["H", "2i", 0.48, 0.8751, 0.4495], ["Mn", "2i", 0.04, 0.6836, 0.7655], ["C", "2i", 0.0105, 0.1646, 0.884], ["C", "2i", 0.0319, 0.402, 0.6386], ["C", "2i", 0.0409, 0.6979, 0.4023], ["C", "2i", 0.0607, 0.0221, 0.8353], ["C", "2i", 0.1539, 0.7873, 0.0676], ["C", "2i", 0.2037, 0.0241, 0.1178], ["C", "2i", 0.2132, 0.6926, 0.3763], ["C", "2i", 0.2332, 0.4882, 0.2719], ["C", "2i", 0.2662, 0.8784, 0.0702], ["C", "2i", 0.308, 0.1407, 0.1181], ["C", "2i", 0.3128, 0.5877, 0.3102], ["C", "2i", 0.3344, 0.3676, 0.2007], ["C", "2i", 0.3735, 0.1223, 0.3816], ["C", "2i", 0.4012, 0.0764, 0.2819], ["C", "2i", 0.4928, 0.0226, 0.5496], ["Cl", "2i", 0.1951, 0.7641, 0.6369], ["Cl", "2i", 0.2377, 0.4832, 0.8869]]}}, "values": {"formation_energy_eV_per_atom": -0.179, "energy_above_hull_meV_per_atom": 160, "cohesive_energy_eV_per_atom": 4.75, "band_gap_eV": 2.07, "gap_is_direct": false, "least_direct_gap_eV": 2.18, "density_g_per_cm3": 1.55, "volume_Å3_per_atom": 10.08, "magnetic_order": "ferromagnetic", "kind_of_order_is_decided_in_this_method": false, "net_moment_μB_per_formula_unit": 5.0, "covalent_groups_of_non_metals_per_formula_unit": {"C30H36N6": 1}, "dimensions_of_bonding": 0, "is_polar": false, "nearest_neighbours_Å": {"H–C": 1.08, "N–C": 1.34, "N–Mn": 2.18, "Mn–Cl": 2.34}, "neighbours": {"N1 and N2": "2 C at 1.34 Å (119° apart) and 1 Mn at 2.18 to 2.19 Å", "N3": "3 C (2 at 1.47 and 1 at 1.48 Å) and 1 Mn at 2.36 Å", "H1, H2, H3, H4, H5, H6, H7, H8, H9, H10, H11, H12, H13, H14, H15, H16, H17 and H18": "1 C at 1.08 to 1.10 Å", "Mn": "3 N (1 at 2.18, 1 at 2.19 and 1 at 2.36 Å) and 2 Cl at 2.34 and 2.38 Å", "C1, C3, C5, C7, C9 and C11": "1 H at 1.08 to 1.09 Å and 2 C at 1.38 to 1.39 Å (C–C–C 118 to 119°)", "C2 and C4": "1 H at 1.08 to 1.09 Å, 1 N at 1.34 Å and 1 C at 1.38 Å (N–C–C 122 to 123°)", "C6 and C8": "1 N at 1.34 Å and 2 C at 1.39 to 1.51 Å", "C10, C12 and C14": "2 H at 1.09 to 1.10 Å (107 to 108° apart), 1 N at 1.47 to 1.48 Å and 1 C at 1.51 to 1.52 Å (N–C–C 110 to 115°)", "C13 and C15": "2 H at 1.09 to 1.10 Å (107 to 108° apart) and 2 C at 1.52 Å (C–C–C 112°)", "Cl1 and Cl2": "1 Mn at 2.34 to 2.38 Å"}, "lowest_mixture_of_other_formulas": [{"formula": "C", "share_of_atoms": 0.327}, {"formula": "CH4", "space_group": "I-43m", "share_of_atoms": 0.288, "formation_energy_eV_per_atom": -0.258, "structure_is_from": "the Materials Project"}, {"formula": "Mn(NH3)2Cl2", "space_group": "C2/m", "share_of_atoms": 0.282, "formation_energy_eV_per_atom": -0.808, "structure_is_from": "the Materials Project"}, {"formula": "NH3", "space_group": "P2_13", "share_of_atoms": 0.103, "formation_energy_eV_per_atom": -0.365, "structure_is_from": "the Materials Project"}], "energy_above_that_mixture_meV_per_atom": 160}, "measured": ["Measured at an unlisted temperature: a = 7.715 Å, b = 8.466 Å, c = 14.263 Å, α = 83.31°, β = 88.33° and γ = 66.67° (Hwang et al., Acta Crystallographica E, 2009; COD 2221033). The relaxed volume is 7.5% smaller. In the measured cell, the relaxed fractional coordinates put the farthest atom 0.62 Å from its measured place."], "notes_on_the_results": {"notes": ["DFT reaches this structure both by itself and after a learned potential has taken the relaxation's first steps. No distortion of lower symmetry was looked for, except any that an order of spins or orbitals brings, so the crystal may be unstable against one.", "The formula unit of a net moment is C15H18Cl2MnN3.", "The lowest orders that were compared lie within 1 meV per magnetic atom of each other, so in this method the crystal would order only below about 10 K, if at all, unless other pairs of spins couple more strongly.", "Its volume ends 7% smaller than in the measured structure from which it began. The calculation leaves out thermal and zero-point expansion.", "The strongest bonds, judged by their lengths, form separate Mn₂C₃₀N₆H₃₆Cl₄ groups, and the shortest contact between those is H–H at 2.01 Å. Between atoms other than H it is C–C at 3.30 Å.", "The magnetic order is undecided, since the lowest states are too close to rank with confidence.", "The band gap runs from the top of the valence bands at the zone-boundary point k = (0.5, 0.5, 0) in the majority spin to the bottom of the conduction bands at the zone-boundary point k = (0.5, 0.5, 0.5) in the other. At their nearest, the two edges' k-points lie 0.23 Å⁻¹ apart. The least direct gap within one spin lies at a point near k = (0.2, 0.2, 0). Here k is in the reciprocal axes of the conventional cell."]}, "run_times": {"relaxation_and_ground_state": ["The learned potential PET-OMat, first guess at the structure, which DFT may not use (78 atoms): 35 s on 4 vCPUs (Intel Xeon).", "r²SCAN+rVV10 single point, 24 runs (spin-polarised): from 9 s (78 atoms, 18 k-points, light settings) to 51 s (156 atoms, 9 k-points, light settings) on 16 vCPUs, summing to 9.6 min.", "r²SCAN+rVV10 relaxation, 6 runs (78 atoms, spin-polarised): from 11 s (12 k-points, 2 steps) to 2.1 min (60 k-points, 2 steps) on 16 vCPUs, summing to 7.0 min.", "r²SCAN+rVV10 single point with band energies, 2 runs (78 atoms, 60 k-points, spin-polarised): 2.8 min (bands at 60 k-points) and 4.0 min (bands at 67 k-points) on 16 vCPUs (Intel Xeon).", "Together these used 6.3 vCPU-hours."]}}